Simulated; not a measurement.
{"formula": "Fe4Ir", "space_group": "I4/m", "property": "magnetic ground state among collinear orders", "method": {"name": "r²SCAN", "program": "dft", "known_error": "On metals of V to Ni other than oxides and halides in our tests, it told rightly whether a magnet has a net moment or is an antiferromagnet in 82 of 96, made strong magnets' net moments 14% too large on average, and gave moments to 13 of 22 that have no magnetic order. Its competing phases and elements may have used one too. Put on one zero, their energies agreed within 0.13 meV per atom in nine of ten, but about one magnetic run in fifty ended in another state."}, "notes": ["The moments are spins alone, and a site's is that within a sphere whose radius is about 0.4 of its atom's shortest bond.", "The values with spin–orbit coupling rest on a further run, with no atom moved and the spins started along c. All the others leave it out.", "Moments that are too large can reverse the polarisation's sign, as they do in iron.", "r²SCAN puts the magnetic metals Cr, Fe and Co too low in energy beside many of their compounds, so one that has been made can seem unstable, most of all where that element is among its competing phases.", "In our tests r²SCAN made most magnetic metals' net moments too large, a few by over half. A weak moment can be several times too large, and even a large one may not be real.", "The magnetic orders were compared without spin–orbit coupling, which is strong on Ir, and can change which is lowest."], "caution": "Some of these results are doubtful; see the notes after them.", "structure": {"cell": {"a": 6.541, "c": 2.91}, "sites": [["Fe", "8h", 0.1946, 0.3977, 0], ["Ir", "2a", 0, 0, 0]], "relaxed_in": "r²SCAN", "starting_structure": "a calculated one from the Alexandria database"}, "values": {"magnetic_order": "ferromagnetic", "kind_of_order_is_decided_in_this_method": true, "net_moment_μB_per_formula_unit": 12.01, "magnetisation_T": 2.25, "site_moments_μB": {"Fe": 2.94, "Ir": 0.78}, "spin_polarisation_at_fermi_level_percent": -18, "with_spin_orbit": {"sizes_of_spin_moments_μB": {"Fe": 2.93, "Ir": 0.75}, "net_spin_moment_μB_per_formula_unit": 11.95}, "without_it_on_the_same_k_points": {"sizes_of_spin_moments_μB": {"Fe": 2.94, "Ir": 0.78}, "net_spin_moment_μB_per_formula_unit": 12.02}, "list_of_orders": [{"order": "parallel spins", "energy_meV_per_magnetic_atom": 0}, {"order": "spins opposed in none of the Fe–Fe pairs at 2.50 Å and half at 2.53 Å", "energy_meV_per_magnetic_atom": 122}, {"order": "spins opposed in 1/4 of the Fe–Fe pairs at 2.50 Å and 1/4 at 2.53 Å", "energy_meV_per_magnetic_atom": 185}, {"order": "spins opposed in none of the Fe–Fe pairs at 2.50 Å and all at 2.53 Å", "energy_meV_per_magnetic_atom": 227}, {"order": "spins opposed in all of the Fe–Fe pairs at 2.50 Å and none at 2.53 Å", "energy_meV_per_magnetic_atom": 402}]}, "ground_state": {"method": "r²SCAN", "program": "dft", "energy_above_hull_meV_per_atom": 5}, "notes_on_the_results": {"notes": ["By their coarse meshes of k-points, the list's energies can be several meV off.", "The polarisation is averaged over about 0.1 eV, and is negative since it favours the minority spin.", "This is the lowest state found from 12 collinear starts. The list's distances and energies, per Fe, are from rougher runs with fewer k-points, on the structure relaxed from parallel spins. With the two compared states relaxed and with the full k-points, the best other state lies 115 meV per Fe higher. The list leaves out further states, from +246 up."]}}